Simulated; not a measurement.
{"formula": "RbCaErBr6", "space_group": "P-31c", "property": "effective masses", "method": {"name": "r²SCAN+rVV10 without spin–orbit coupling or phonons, as the bare bands' conductivity masses, averaged over each edge's carriers at 300 K", "program": "Our DFT code and BoltzTraP2 26.3.1"}, "notes": ["A carrier's mass is the harmonic mean over directions.", "The distance to the next band is the least at one k-point, among the states within 0.1 eV of the edge.", "Real 4f levels, which are left out, can lie within the gap, and then take the place of a band edge.", "Coordinates of k are in the reciprocal axes of the conventional cell.", "The remaining notes are on the crystal's structure and ground state.", "Er is calculated as trivalent, with its 4f electrons held in the core, so their moment and levels are left out. Its PAW file is pslibrary's, regenerated with an added f projector that was set by agreement with VASP.", "The gap in r²SCAN+rVV10 is usually too narrow, but the 4f levels that are left out, above all Pr's and Tb's, can really lie inside a wide gap, and make the real one narrower still."], "caution": "Some of these results are doubtful; see the notes after them.", "values": {"electron_mass_mₑ": 5.5, "electron_masses_by_direction_mₑ": {"in the ab plane": 4.6, "along c": 9.2}, "electron_density_of_states_mass_mₑ": 9.0, "effective_density_of_conduction_states_at_300_K_per_cm3": 6.7e+20, "conduction_bottom_at": "M", "distance_to_the_next_conduction_band_eV": 0.0, "hole_mass_mₑ": 4.7, "hole_masses_by_direction_mₑ": {"in the ab plane": 11, "along c": 2.2}, "hole_density_of_states_mass_mₑ": 10, "effective_density_of_valence_states_at_300_K_per_cm3": 8e+20, "valence_top_at": "near k = (0.33, 0, 0)", "distance_to_the_next_valence_band_eV": 0.0}, "structure": {"cell": {"a": 7.355, "c": 14.189}, "sites": [["Rb", "2b", 0, 0, 0], ["Ca", "2c", "1/3", "2/3", 0.25], ["Er", "2d", "2/3", "1/3", 0.25], ["Br", "12i", 0.0117, 0.3816, 0.6357]], "relaxed_in": "r²SCAN+rVV10", "starting_structure": "a calculated one from the Alexandria database"}, "ground_state": {"method": "r²SCAN+rVV10", "program": "our DFT code", "energy_above_hull_meV_per_atom": 11, "magnetic_order_without_4f_moments": "none"}, "notes_on_the_results": {"on_the_method": {"known_error": "We have no test on bands as narrow as its electrons' and holes', whose masses depend strongly on the functional, and whose real carriers often hop as small polarons."}}, "run_times": {"this_property": ["Our DFT code, r²SCAN+rVV10 single point with band energies, 5 runs (18 atoms, 18 k-points): from 10 s (bands at 17 k-points) to 88 s (bands at 320 k-points) on 16 vCPUs (Intel Xeon), summing to 4.0 min.", "Our DFT code, r²SCAN+rVV10 single point with band energies (18 atoms, 18 k-points, bands at 1 k-point): 28 s on 4 vCPUs (Intel Xeon).", "BoltzTraP2, band interpolation and Boltzmann transport (18 atoms, 19 bands, 276 irreducible k-points): 5 s on 4 vCPUs (AMD EPYC).", "Together these used 67 vCPU-minutes."]}}